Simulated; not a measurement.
{"formula": "Hf3Ti3NiSb2", "space_group": "P-62m", "property": "surface energy and work function", "of": {"face": "(1 0 -1 0)", "termination": "Hf, with Sb at 0.36 Å beneath it as cut"}, "method": {"name": "r²SCAN on a slab", "program": "dft", "known_error": "In our r²SCAN tests on four faces of Fe and Ni, work functions were 0.25 to 1.0 eV too low, and Fe's mean surface energy matched measurement; other magnets' are untested."}, "notes": ["The slab was started in the crystal's magnetic order, and no other was tried at the face.", "The surface stress is rough: in our test on one face of a metal, it went from 0.8 to 1.9 N/m with the mesh and the thickness.", "The moments are sizes, for each element's outermost atoms, however deep those lie. Each is within a sphere whose radius is about 0.4 of its atom's shortest bond, so a change in that bond at the face changes the value by that alone.", "The cut breaks 14.9 Hf–Sb (2.91 to 2.92 Å), 14.9 Hf–Ti (3.33 Å) and 7.5 Ti–Sb (2.90 Å) bonds per nm², for the two new faces together.", "The slab is bare and stoichiometric. A learned potential (PET-OMat) chose its cut and starting positions, from which r²SCAN relaxed it. A reconstruction may have been missed, and no other thickness was tried.", "The values leave out spin–orbit coupling."], "caution": "The crystal's structure or ground state is in some doubt; see the notes after the results.", "values": {"surface_energy_J_per_m2": 1.61, "work_function_eV": 4.05, "tensile_surface_stress_averaged_over_directions_N_per_m": 0.3, "outer_atoms_move_out_from_slab_middle_A": {"Hf": -0.28}, "moment_within_spheres_of_topmost_atoms_μB": {"Ti": 0.57}, "their_moment_within_spheres_in_the_crystal_μB": {"Ti": 0.39}}, "structure": {"cell": {"a": 7.348, "c": 3.655}, "sites": [["Hf", "3f", 0.3897, 0, 0], ["Ti", "3g", 0.7688, 0, 0.5], ["Ni", "1a", 0, 0, 0], ["Sb", "2d", "1/3", "2/3", 0.5]], "relaxed_in": "r²SCAN", "starting_structure": "a calculated one from the Open Quantum Materials Database", "slab": {"atoms": 36, "thickness_A": 12.7, "surface_cell": {"a": 7.31, "b": 8.2, "gamma": 63.5}}}, "ground_state": {"method": "r²SCAN", "program": "dft", "energy_above_hull_meV_per_atom": 0, "magnetic_order": "antiferromagnetic", "kind_of_order_is_decided_in_this_method": false}, "notes_on_the_results": {"notes": ["The remaining notes are on the crystal's structure and ground state.", "The magnetic order is undecided, since the lowest states are too close to rank with confidence. Only some starts reach its moments, and DFT often gives such a metal moments that the real one lacks, so this one's may not be real."]}, "run_times": {"this_property": ["The learned potential PET-OMat, first guess at the structure, which DFT may not use (18 atoms): 8 s on 4 vCPUs (AMD EPYC).", "The learned potential PET-OMat, screening and relaxations of candidate slabs, 3 runs (at most 96 atoms): from 35 s (1 face) to 2.1 min (9 faces) on 16 vCPUs, summing to 3.4 min.", "r²SCAN relaxation in a fixed cell, 3 runs (spin-polarised, cell with vacuum): from 3.8 min (36 atoms, 25 k-points, 6 steps) to 7.0 min (54 atoms, 15 k-points, 5 steps) on 16 vCPUs (AMD EPYC), summing to 16 min.", "r²SCAN single point, 6 runs (spin-polarised): from 3.3 min (36 atoms, 64 k-points, cell with vacuum) to 7.8 min (18 atoms, 720 k-points) on 16 vCPUs (AMD EPYC), summing to 35 min.", "Together these used 14 vCPU-hours.", "These runs were for 3 cuts of its faces together."]}}